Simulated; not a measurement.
{"step": "HCO* → CO* + H*", "face": "θ-CuAl₂(101)", "about": "Part of a network of reactions for the thermal atomic layer deposition of CuAl2 on itself. The slab was cut from the crystal at rev-vdW-DF2's lattice (a = 6.044, c = 4.870 Å), and is 6.3 Å thick, with its lowest 42% of atoms held and Al and Cu outermost. In rev-vdW-DF2 its surface energy is 20% above that of the lowest face that was tried, (001), at chemical potentials midway between those of the film's equilibria with its two neighbouring solids. In rev-vdW-DF2's tests of this slab with Cl, CO and an adatom, a finer k-mesh than the energies' moved an energy of adsorption by up to 0.03 eV (2.5%), a wider cell (where the site was the same) by 0.01 eV (1.1%), and more held layers by 0.11 eV (10.4%), where the percentages are of those energies' mean size. By rev-vdW-DF2's static energies this ending would take up more Al even at the film's Al-poor limit, so a lone fragment here binds to a face that would probably be partly covered. The film is taken to be this form of the crystal, though it may grow in another, or be amorphous.", "method": "Plane-wave PAW DFT in our DFT code. rev-vdW-DF2 made the structures and vibrations, from starts that learned potentials proposed, and r²SCAN+rVV10, optB88-vdW and RPBE are single points on those structures. optB88-vdW is close kin to rev-vdW-DF2, so their agreement shows little, and RPBE has no dispersion, so it binds large fragments too weakly. A star marks what is adsorbed. Each fragment is alone in its cell on a clean face, where a film that grows is crowded and rough. Energies are electronic, with no zero-point energy unless they say so. The slab is Al48Cu24, with its lowest 30 atoms held, in a cell of 1.41 nm² by 22.5 Å, with a dipole correction. Its k-mesh is 2×2 shifted for structures and 3×3 shifted for energies, which are extrapolated from a Gaussian smearing of 0.2 eV. Each energy had a search for lower electronic states. rev-vdW-DF2's also tested for a magnet, and the other methods have spin only where it found one. Wavenumbers are with the slab held still, so by the reduced mass the stretch of a bond to one of its atoms is too low, by up to about half where that atom is much the lighter. Reactants and products are each at their lowest found, and apart, from runs that aren't among those timed here. Atoms count as bonded within 1.22 times the sum of their covalent radii plus 0.1 Å, and hollows of different stacking aren't told apart.", "search": "The learned potential PET-MAD began 18 scans and 40 guesses with the bonds half made, and refined the lowest, which it also tried at 24 other places. Another learned potential climbed from 32 copies of the lowest tops. DFT tried 3 of the lowest paths, and a lower one may exist. Moves between sites and conformers are taken to be faster than the step. One calculator jumped between all these structures, which is the likely cause of any warning on its trajectory's energy.", "known_errors": ["Against 15 barriers of small molecules on Ru, Rh, Ir and NiAl, derived from measurements (three are those of functionals that match molecular beams, one of them RPBE), the mean absolute error was 0.41 eV (46% of the mean size) in rev-vdW-DF2, 0.50 (55%) in r²SCAN+rVV10, 0.35 (39%) in optB88-vdW and 0.16 (18%) in RPBE. On average rev-vdW-DF2 put the 7 from the gas 0.56 eV (77%) too low, the 5 splittings on the surface 0.29 eV (31%) too low and the 3 recombinations 0.28 eV (22%) too high. In rev-vdW-DF2, 29 differences between them of over 0.2 eV (0.87 on average) were 58% off, and 86% had the right sign. So rev-vdW-DF2 missed our pass mark (0.2 eV and 25%, with differences under 50% off and 85% right in sign). RPBE met it. Trends between faces are barely tested. No measured case had a halogen, a precursor or a large ligand, or was on Mo or a silicide.", "A random 162 steps were searched again on PET-MAD alone, about three times as hard and from another seed. In rev-vdW-DF2 its top was over 0.1 eV lower (about 14% of a typical barrier) in 24, and that much higher in 11. Only 10 of the lower ones were converged saddles that lead to the products, and those were at most 0.5 eV lower.", "As a test of the program alone, VASP made r²SCAN+rVV10 single points on the same structures for 1099 steps of smaller fragments without spin. Its barriers differed from our DFT code's by a mean 0.004 eV (0.6% of their mean size), and by at most 0.03."], "outcome": "The top is a saddle that was converged on DFT's forces, with a negative curvature along its mode. DFT relaxations from its two sides gave the structures before and after it. Those could stop at 0.05 eV/Å, so either may be a shelf and no true minimum.", "top_above_the_reactants_eV": {"rev-vdW-DF2": 1.09, "r²SCAN+rVV10": 1.34, "optB88-vdW": 1.19, "RPBE": 0.62, "range": "0.72 eV, 68% of their mean size (0.25 eV without RPBE)"}, "reaction_energy_eV": {"rev-vdW-DF2": 0.29, "r²SCAN+rVV10": 0.37, "optB88-vdW": 0.37, "RPBE": 0.14, "range": "0.23 eV, 79% of their mean size (0.08 eV without RPBE)", "signs": "agree"}, "rates": {"about": "By transition-state theory, at kT/h over the highest in free energy of the top and the two sides, with no tunnelling, diffusion or count of equivalent paths. Where two fragments meet, a constant is per site, and is to be multiplied by both coverages. The adsorbate's atoms vibrate harmonically on a rigid slab, with imaginary modes and those under 50 cm⁻¹ raised to that, which understates the entropy of what is loosely bound.", "°C": [200, 300, 400], "forward": {"rev-vdW-DF2_zero_point_change_to_the_top_eV": -0.19, "rev-vdW-DF2_prefactor_over_the_top_at_300_°C_per_s": "2.0e+14", "log10_rate_constant_per_s": {"rev-vdW-DF2": [4.6, 6.4, 7.7], "r²SCAN+rVV10": [1.9, 4.2, 5.8], "optB88-vdW": [3.5, 5.5, 7.0], "RPBE": [9.6, 10.6, 11.2], "range": [7.7, 6.4, 5.4], "range_without_RPBE": [2.7, 2.2, 1.9]}}, "backward": {"rev-vdW-DF2_zero_point_change_to_the_top_eV": -0.06, "rev-vdW-DF2_prefactor_over_the_top_at_300_°C_per_s": "6.7e+13", "log10_rate_constant_per_s": {"rev-vdW-DF2": [5.8, 7.2, 8.3], "r²SCAN+rVV10": [3.9, 5.8, 7.0], "optB88-vdW": [5.6, 7.1, 8.2], "RPBE": [9.2, 10.1, 10.7], "range": [5.3, 4.3, 3.7], "range_without_RPBE": [1.9, 1.4, 1.3]}}}, "in_rev-vdW-DF2": {"apart": {"HCO*": "C to 2 Al and 1 Cu; O to 2 Al", "CO*": "C to 3 Al and 1 Cu; O to 1 Al", "H*": "H to 1 Al and 1 Cu"}, "along_the_path": {"before": {"eV_against_the_top_on_the_structures_mesh": -0.29, "parting_C1–H2_Å": 1.13, "bonded": "C to 1 Al"}, "top": {"eV_against_the_top_on_the_structures_mesh": 0.0, "parting_C1–H2_Å": 1.53, "bonded": "C to 1 Al; H to 1 Cu"}, "after": {"eV_against_the_top_on_the_structures_mesh": -0.48, "parting_C1–H2_Å": 2.96, "bonded": "C to 1 Al; H to 1 Al and 1 Cu"}}, "at_the_top": {"bonds_to_the_slab_Å": {"C1–Al(s)": [2.14], "H2–Cu(s)": [1.75]}, "own_bonds_Å": {"C1–O3": 1.17}, "bader_charge_e": -0.73, "bader_charges_e": {"C1": 0.56, "H2": -0.21, "O3": -1.08}, "work_function_eV": {"clean": 4.6, "with_it": 4.73}, "d_band_centre_of_the_bonded_atoms_when_clean_eV": -3.3, "largest_move_of_a_slab_atom_Å": 0.58, "wavenumbers_cm-1": "676i 46 134 213 302 370 619 918 1848", "structure_Å": "C1 0.00 0.00 1.47; H2 1.14 0.72 0.76; O3 0.07 0.01 2.64; Al(s) -1.36 -0.74 0.00; Cu(s) 2.58 0.60 -0.24"}}, "notes_on_the_results": {"doubts": ["HCO* moves an atom of the slab by 0.89 Å, so it doesn't simply lie on the face as that was cut."]}, "run_times": ["a search for a fragment's poses with the learned potential PET-MAD (75 atoms): 142 s on 16 vCPUs (AMD EPYC).", "a search for a step's saddles with the learned potential PET-MAD (75 atoms): 744 s on 16 vCPUs (AMD EPYC).", "rev-vdW-DF2 search for a saddle and its ends in our DFT code, with the learned potential PET-MAD choosing the steps, 2 runs (75 atoms): 727 to 893 s each on 16 vCPUs (Intel Xeon).", "rev-vdW-DF2 relaxation of a slab in our DFT code (72 atoms): 53 s on 16 vCPUs (Intel Xeon).", "rev-vdW-DF2 single point on a slab in our DFT code, with a search for lower electronic states, 3 runs (72 to 75 atoms): 18 to 464 s each on 16 vCPUs (AMD EPYC, Intel Xeon).", "r²SCAN+rVV10 single point on a slab in our DFT code, with a search for lower electronic states, 2 runs (72 to 75 atoms): 152 to 314 s each on 16 vCPUs (Intel Xeon).", "optB88-vdW single point on a slab in our DFT code, with a search for lower electronic states, 2 runs (72 to 75 atoms): 28 to 73 s each on 16 vCPUs (AMD EPYC, Intel Xeon).", "RPBE single point on a slab in our DFT code, with a search for lower electronic states, 2 runs (72 to 75 atoms): 21 to 36 s each on 16 vCPUs (AMD EPYC).", "searches for saddles and their ends with a learned potential, and not DFT (75 atoms): 19 s on one shared H100.", "rev-vdW-DF2 force constants of an adsorbate by finite differences in our DFT code (75 atoms): 215 s on 16 vCPUs (AMD EPYC)."]}